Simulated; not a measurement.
{"formula": "Mg4In5", "space_group": "I4/mmm", "property": "optical response and colour of a metal", "method": {"name": "r²SCAN", "program": "dft", "known_error": "In our tests on 21 metals, its reflectance near 633 nm missed the measured one by 4 percentage points in the median, but by 19 to 28 in copper, TiN and AuAl₂, and in an earlier test by 38 in VN."}, "notes": ["The spectrum is that of independent particles, without local fields or spin–orbit coupling. The free electrons' damping isn't calculated, but taken as 0.1 eV. The transitions between bands are smeared by 0.1 eV, and their lifetimes, which would smooth peaks and dips, are left out.", "A reflectance is a flat surface's at normal incidence, and the colour is that of its mirror reflection in daylight. They and ε are means over polarisations. The film is free-standing and has that mean ε, and the sunlight is AM1.5G. The sphere is far smaller than the wavelength, and a value for a range is a mean over photon energy.", "The lowest plasmon is taken as the first energy at which ε₁ rises through zero with an ε₂ under 2, or under 5 if that zero is sharp. The strongest peak of energy loss can lie far higher. Over 8 eV ε₁ often grazes zero, so the plasmon can be many eV wide, and another zero could have counted. Its energy hasn't been tested against measurement."], "values": {"unscreened_plasma_energy_of_free_electrons_eV": 7.23, "polarisation_of_plasmon_and_onset": "none, as they are those of the mean ε", "lowest_plasmon_eV": 11.35, "interband_onset_eV": null, "reflectance_percent": {"450 nm": 89, "550 nm": 89, "633 nm": 89, "650 nm": 89}, "permittivity_at_633_nm": {"ε1": -39, "ε2": 16}, "interband_ε2": {"0.5 eV": 150, "0.75 eV": 107, "1 eV": 81, "1.25 eV": 60, "1.5 eV": 35, "2 eV": 15, "3 eV": 4.0, "5 eV": 0.98}, "plasmonic_quality_−ε1/ε2_at_633_nm": 2.4, "colour_CIELAB": {"L*": 96, "a*": 0, "b*": 0, "C*": 0}, "sunlight_absorbed_by_an_opaque_piece_percent": 11, "daylight_through_a_10_nm_film_percent": 15, "width_of_hyperbolic_range_eV": 0.0, "absorption_of_a_small_sphere_in_water_um2_per_um3": {"400 to 700 nm": 4.0, "700 to 1350 nm": 1.1}, "mean_interband_ε2_from_800_to_2500_nm": 81}, "structure": {"cell": {"a": 9.578, "c": 4.608}, "sites": [["Mg", "8i", 0.3319, 0, 0], ["In", "2a", 0, 0, 0], ["In", "8h", 0.3304, 0.3304, 0]], "relaxed_in": "r²SCAN", "starting_structure": "a calculated one from the Alexandria database"}, "ground_state": {"method": "r²SCAN", "program": "dft", "energy_above_hull_meV_per_atom": 44, "magnetic_order": "none"}, "notes_on_the_results": {"notes": ["The free electrons' plasma energy is 7.23 eV (7.3 across c and 7.2 along c). With the transitions between bands, the lowest plasmon lies at 11.35 eV, where the mean ε₁ rises through zero and ε₂, with the free electrons' part, is 0.07.", "The mean ε₂ of the transitions between bands is already over 1 at 0.3 eV, the lowest energy that is looked at, so no onset is given. A clear window, in which it stays under 1 just above the plasmon, is looked for only where the plasmon lies under 5 eV.", "The absorption of a small sphere of it in water has no strong, clear peak between 0.5 and 5 eV, but rises to 103 μm² per μm³ by 5 eV. The sphere's plasmon needs ε₁ near −3.5 and a small ε₂."]}, "run_times": {"this_property": ["r²SCAN single point with independent-particle optics (9 atoms, 320 k-points, 80-point k-mesh for the optics, 114 bands, k·p interpolation between the k-points): 70 s on 4 vCPUs (AMD EPYC)."]}}